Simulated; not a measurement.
{"formula": "Mg2Am3Sb3O14", "space_group": "R-3m", "property": "Bader charges", "method": {"name": "r²SCAN, with Bader's analysis of the density", "program": "our DFT code", "known_error": "In our tests on over 100 crystals, our DFT code's and VASP's mean charges of an element differed by 0.01 e in the median, and by about 0.3 e at most, in perchlorates, where our DFT code's match a calculation with all the electrons."}, "notes": ["Sites are numbered by element in the order of the structure's list, and are given only where an element's atoms differ by 0.05 e or more.", "A Bader charge is not an oxidation state: in a salt it's usually smaller, and in an alloy it also counts how the atoms share the space.", "Our own script averages the atoms' charges, and gives any maximum of the density on a bond between two like atoms of a non-metal or metalloid to those atoms.", "The values leave out spin–orbit coupling.", "The remaining notes are on the crystal's structure and ground state.", "Nearly all the compounds of Am from which the hull is built are copies of like elements' compounds, so a missing competing phase is likelier than usual.", "A partly filled 5f shell has several states in r²SCAN, and a calculation can end in one that is up to 0.1 eV per atom above the lowest, with another gap and another ranking of the magnetic orders. In our tests against measurement, r²SCAN bound trivalent americium too weakly, by about 0.8 eV for each Am atom, and tetravalent by 0.4. So it can make americium divalent where it really isn't.", "The ground state's moments on americium are the spins alone, without the orbital moments that spin–orbit coupling brings. In trivalent americium, the usual kind, the orbital moment cancels the spin, so americium may really have no moment.", "r²SCAN puts the filled 5f levels of americium too high and the empty ones too low, so the real gap may be much wider than r²SCAN's, as it was by 1.5 to 2 eV in our tests of three dioxides.", "The ground state's two gaps alone don't show whether spin–orbit coupling has inverted the bands.", "With spin–orbit coupling a gap in r²SCAN is usually too narrow, unless the bands are inverted, so it needn't be nearer the real one than the gap without.", "r²SCAN can choose the wrong magnetic order, or give one to a crystal that really has none."], "caution": "The crystal's structure or ground state is in some doubt; see the notes after the results.", "structure": {"cell": {"a": 7.407, "c": 17.533}, "sites": [["Mg", "3a", 0, 0, 0], ["Mg", "3b", 0, 0, 0.5], ["Am", "9d", 0.5, 0, 0.5], ["Sb", "9e", 0.5, 0, 0], ["O", "6c", 0, 0, 0.1136], ["O", "18h", 0.1348, 0.8652, 0.6876], ["O", "18h", 0.144, 0.856, 0.4429]], "relaxed_in": "r²SCAN", "starting_structure": "a guess, made by putting other elements into another crystal's structure, with its cell estimated from like compounds, by learned potentials and a fit to DFT's volumes"}, "values": {"mean_charges_e": {"Mg": 1.78, "Am": 2.11, "Sb": 3.08, "O": -1.37}, "charges_of_unlike_sites_e": {"O1": -1.41, "O2": -1.36, "O3": -1.36}, "mean_basin_volumes_Å3": {"Mg": 5.2, "Am": 17.2, "Sb": 8.9, "O": 13.5}}, "ground_state": {"method": "r²SCAN", "program": "our DFT code", "energy_above_hull_meV_per_atom": 0, "magnetic_order": "ferromagnetic", "kind_of_order_is_decided_in_this_method": false}, "notes_on_the_results": {"notes": ["The remaining notes are on the crystal's structure and ground state.", "The magnetic order is undecided, since the lowest states are too close to rank with confidence.", "The gap depends on the order: in r²SCAN and on the same k-points, another state, with opposed spins and no net moment, has a gap that is 0.10 eV wider."]}, "run_times": {"this_property": ["Our DFT code, r²SCAN single point with Bader charges (22 atoms, 196 k-points, spin-polarised): 46 s on 16 vCPUs (Intel Xeon)."]}}